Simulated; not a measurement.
{"formula": "Cs3Sr2PuO6", "space_group": "C2/m", "property": "band gap", "method": {"name": "HSE06, without phonons or spin–orbit coupling", "program": "dft", "known_error": "We have no test on such magnets, and in our tests on four magnetic dioxides of actinides HSE06 missed the measured gap by 0.3 eV on average."}, "notes": ["Whether the gap is direct is judged in the zone of the magnetic cell, which is twice as large as the crystal's primitive cell and folds its bands.", "Spin–orbit coupling, which is left out, splits a partly filled f shell, and may change this gap markedly.", "The remaining notes are on the crystal's structure and ground state.", "A partly filled 5f shell has several states in r²SCAN, and a calculation can end in one that is up to 0.1 eV per atom above the lowest, with another gap and another ranking of the magnetic orders.", "r²SCAN puts the filled 5f levels of plutonium too high and the empty ones too low, so the real gap may be much wider than r²SCAN's, as it was by 1.5 to 2 eV in our tests of three dioxides.", "r²SCAN can choose the wrong magnetic order, or give one to a crystal that really has none."], "caution": "The crystal's structure or ground state is in some doubt; see the notes after the results.", "values": {"band_gap_eV": 3.12, "gap_type": "indirect, but nearly direct", "least_direct_gap_eV": 3.15, "band_gap_with_spin_orbit_eV": null}, "structure": {"cell": {"a": 6.387, "b": 11.049, "c": 7.141, "beta": 107.12}, "sites": [["Cs", "2a", 0, 0, 0], ["Cs", "4g", 0, 0.3314, 0], ["Sr", "4h", 0, 0.1664, 0.5], ["Pu", "2d", 0, 0.5, 0.5], ["O", "4i", 0.2696, 0, 0.6749], ["O", "8j", 0.2006, 0.3564, 0.6702]], "relaxed_in": "r²SCAN", "starting_structure": "a calculated one from the Alexandria database"}, "ground_state": {"method": "r²SCAN", "program": "dft", "energy_above_hull_meV_per_atom": 0, "band_gap_eV": 1.36, "band_gap_with_spin_orbit_eV": 1.35, "magnetic_order": "antiferromagnetic"}, "notes_on_the_results": {"notes": ["HSE06 with spin–orbit coupling isn't set up here for magnets. The change that the coupling makes in r²SCAN would leave a gap of 3.10 eV, but what it does to this partly filled shell there needn't hold in HSE06.", "The remaining notes are on the crystal's structure and ground state.", "The ground state's moments on plutonium are the spins alone, without the orbital moments that spin–orbit coupling brings. The real moments on plutonium, and their order, may be quite different, or they may vanish."]}, "run_times": {"this_property": ["HSE06 single point with band energies, 2 runs (24 atoms, 18 k-points, bands at 8 k-points, spin-polarised): 84 to 93 min each on 16 vCPUs (Intel Xeon).", "PBEsol+U single point, 2 runs (24 atoms, 8 k-points, spin-polarised): 38 to 68 s each on 4 vCPUs (Intel Xeon).", "PBEsol+U search for the lowest filling of the orbitals (24 atoms, 8 k-points, spin-polarised, light settings): 2.1 min on 4 vCPUs (Intel Xeon).", "Together these used 48 vCPU-hours."]}}